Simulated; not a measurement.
{"formula": "CaLa4Si3O13", "space_group": "P6_3", "property": "effective masses", "method": {"name": "r²SCAN without spin–orbit coupling or phonons, as the bare bands' conductivity masses, averaged over each edge's carriers at 300 K", "program": "The DFT code and BoltzTraP2 26.3.1"}, "notes": ["A carrier's mass is the harmonic mean over directions.", "The distance to the next band is the least at one k-point, among the states within 0.1 eV of the edge.", "A density-of-states mass gives the effective density of states at 300 K, and can lie under the conductivity mass where a band isn't parabolic.", "The remaining notes are on the crystal's structure and ground state.", "The gap in r²SCAN is typically 20 to 30% too narrow, by our tests."], "caution": "Some of these results are doubtful; see the notes after them.", "structure": {"cell": {"a": 9.653, "c": 7.143}, "sites": [["Ca", "2b", "1/3", "2/3", 0.0074], ["La", "2b", "1/3", "2/3", 0.5063], ["La", "6c", 0.0141, 0.769, 0.2539], ["Si", "6c", 0.0301, 0.6268, 0.7524], ["O", "2a", 0, 0, 0.212], ["O", "6c", 0.0713, 0.7541, 0.9237], ["O", "6c", 0.1023, 0.7379, 0.5648], ["O", "6c", 0.1285, 0.5314, 0.7724], ["O", "6c", 0.1619, 0.4906, 0.2421]], "relaxed_in": "r²SCAN", "starting_structure": "a calculated one from the Materials Project"}, "values": {"electron_mass_mₑ": 4.9, "electron_masses_by_direction_mₑ": {"in the ab plane": 4.7, "along c": 5.4}, "electron_density_of_states_mass_mₑ": 2.6, "effective_density_of_conduction_states_at_300_K_per_cm3": 1.1e+20, "conduction_bottom_at": "Γ", "distance_to_the_next_conduction_band_eV": 0.04, "hole_mass_mₑ": 3.8, "hole_masses_by_direction_mₑ": {"in the ab plane": 50, "along c": 1.3}, "hole_density_of_states_mass_mₑ": 5.6, "effective_density_of_valence_states_at_300_K_per_cm3": 3.3e+20, "valence_top_at": "Γ", "distance_to_the_next_valence_band_eV": 0.14}, "ground_state": {"method": "r²SCAN", "program": "dft", "energy_above_hull_meV_per_atom": 0, "magnetic_order": "none"}, "notes_on_the_results": {"on_the_method": {"known_error": "We have no test on bands as narrow as its electrons' and holes', whose masses depend strongly on the functional, and whose real carriers often hop as small polarons."}}, "run_times": {"this_property": ["r²SCAN single point with band energies, 4 runs (42 atoms, 36 k-points): from 14 s (bands at 20 k-points) to 2.6 min (bands at 320 k-points) on 16 vCPUs (AMD EPYC), summing to 6.5 min.", "BoltzTraP2, band interpolation and Boltzmann transport (42 atoms, 35 bands, 113 irreducible k-points): 7 s on 4 vCPUs (AMD EPYC).", "Together these used 1.7 vCPU-hours."]}}